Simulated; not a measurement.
{"series": "Guests in place of Si at the Σ3 (112)[1-10] symmetric tilt boundary of Si (diamond)", "what_changes": "the guest or its charge", "about": "These values are gathered from the members' own records, and the series may have further members that aren't given here. A pair of members is compared in the methods that have both. The methods disagree on it if two put it in opposite orders, each by more than any stated margin, and it's otherwise too close to tell if one is within that margin. Signs are counted likewise. A percentage is null where the mean size is within the margin. Agreement between methods doesn't show that they're right.", "quantities": [{"quantity": "segregation energy, in eV: the guest's lowest form at the boundary less its lowest in the bulk, so negative where it's bound", "methods_and_checks": ["r²SCAN relaxations, from a learned potential's search, with the other methods as single points on those structures, scaled to their own lattices. They're at 0 K, with one guest in a small periodic cell. DD-PBE0 is the dielectric-dependent hybrid, with 8.5% of exact exchange, from r²SCAN's ε∞ of the crystal. A guest is kept to its named sort of site, in the bulk too, though it may prefer another. In our tests on 11 cases in semiconductors, twice the area moved the lowest segregation energy by 0.02 eV on average (5% of the mean size, and at most 0.15 eV). Harder searches on other potentials found a form over 0.05 eV lower, in the bulk or at the boundary, in none of 20 random cases. Too few measurements could be compared to pass or fail our segregation energies in semiconductors. The mean error of r²SCAN was 0.62 eV for 3 enthalpies in polycrystalline Si (52% of their size, with all of ours too weakly bound). The median of three of our higher-energy boundaries stood for a polycrystal."], "members": [{"member": "B in place of Si, at charge -1", "note": "The copies in a grain's middle span 0.20 eV, so it's unlike the perfect crystal, and the zero is rough.", "r²SCAN": -0.26, "HSE06": -0.27, "DD-PBE0": -0.26, "PBEsol": -0.22}, {"member": "B in place of Si, at charge 0", "note": "The copies in a grain's middle span 0.20 eV, so it's unlike the perfect crystal, and the zero is rough. In r²SCAN, in the perfect crystal, an electron or hole lies mostly in the host's states and not at the guest, so the energy depends on the cell's size and k-points. In r²SCAN, HSE06, DD-PBE0 and PBEsol, in a grain's middle and at the boundary, an electron or hole lies mostly in the host's states and not at the guest, so the energy depends on the cell's size and k-points. In DD-PBE0, in a grain's middle and at the boundary, the program questioned a state or an energy (uneven_filling).", "r²SCAN": -0.21, "HSE06": -0.21, "DD-PBE0": -0.21, "PBEsol": -0.16}, {"member": "As in place of Si, at charge 0", "note": "In r²SCAN, in the perfect crystal, an electron or hole lies mostly in the host's states and not at the guest, so the energy depends on the cell's size and k-points. In r²SCAN, HSE06, DD-PBE0 and PBEsol, in a grain's middle and at the boundary, an electron or hole lies mostly in the host's states and not at the guest, so the energy depends on the cell's size and k-points. In DD-PBE0, in a grain's middle and at the boundary, the program questioned a state or an energy (uneven_filling).", "r²SCAN": -0.14, "HSE06": -0.13, "DD-PBE0": -0.12, "PBEsol": -0.12}, {"member": "As in place of Si, at charge +1", "r²SCAN": -0.18, "HSE06": -0.18, "DD-PBE0": -0.16, "PBEsol": -0.16}], "agreement": {"margin": 0.05, "all methods": {"on_each_member's_sign": {"agree": 4, "disagree": 0}, "on_each_pair's_order": {"agree": 2, "disagree": 0, "too_close_to_tell": 4}}, "HSE06 against r²SCAN": {"on_each_member's_sign": {"agree": 4, "disagree": 0}, "on_each_pair's_order": {"agree": 3, "disagree": 0, "too_close_to_tell": 3}, "mean_difference": 0.0, "mean_absolute_difference_as_percent_of_the_mean_size": 2.5, "mean_absolute_difference_in_changes_between_members_as_percent_of_their_mean_size": 15.4}, "DD-PBE0 against r²SCAN": {"on_each_member's_sign": {"agree": 4, "disagree": 0}, "on_each_pair's_order": {"agree": 3, "disagree": 0, "too_close_to_tell": 3}, "mean_difference": 0.01, "mean_absolute_difference_as_percent_of_the_mean_size": 5.1, "mean_absolute_difference_in_changes_between_members_as_percent_of_their_mean_size": 20.5}, "PBEsol against r²SCAN": {"on_each_member's_sign": {"agree": 4, "disagree": 0}, "on_each_pair's_order": {"agree": 2, "disagree": 0, "too_close_to_tell": 4}, "mean_difference": 0.0325, "mean_absolute_difference_as_percent_of_the_mean_size": 16.5, "mean_absolute_difference_in_changes_between_members_as_percent_of_their_mean_size": 28.2}}}]}